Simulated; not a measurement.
{"formula": "SrPt2InSb", "space_group": "P2_1/m", "property": "orbital make-up of the electronic states", "method": {"name": "r²SCAN, with Löwdin's projections of the states", "program": "our DFT code", "known_error": "In our tests on 61 crystals, our DFT code and VASP agreed within 0.05 eV on a centre and 1 point on a share nine times in ten, but another choice of orbitals often changes a share by 10 to 60% of itself, and typically moves a centre by 0.1 eV, or by 0.3 for an early metal's d and 0.7 for a metal's p."}, "notes": ["Our DFT code projects the states on free atoms' orbitals, made orthogonal by Löwdin's method, and our own script averages over energy, so counts and shares are approximate.", "A shell's centre is the mean energy of the middle 80% of its filled states, over all its element's atoms, and its marks are the means around their 10% and 90% points. Its count includes its share of the bonds, so a formally empty shell has one too.", "Energies are from the Fermi level, and states are counted down to −12 eV, or −17 for In 5s, In 5p, Sb 5s and Sb 5p. A shell may have gaps between its marks, so its centre is a mean and needn't be a level. Weight in a distant band can pull a mark far out, and the centre too.", "Densities of states are of both spins, and are converged to about 5%, except beside narrow peaks and in dips. Those at the Fermi level are averaged over about 0.1 eV, so beside a steep edge they take in its tail.", "The rest of the states lies in shells that aren't named, such as most elements' outer s, or in no orbital, as between the atoms. Most metals' empty p shells aren't projected on, so their neighbours' counts and shares take in part of that weight.", "The empty d shell of Sr is projected on for the shares, and not for the counts.", "The d shell of Sr is wide enough to take in part of the neighbours' states, so its weight at the Fermi level can be too high.", "These states are calculated without spin–orbit coupling, which would split In 5p, Pt 5d and Sb 5p."], "structure": {"cell": {"a": 4.73, "b": 4.566, "c": 10.745, "beta": 92.19}, "sites": [["Sr", "2e", 0.2365, 0.25, 0.2431], ["Pt", "2e", 0.2652, 0.25, 0.6357], ["Pt", "2e", 0.8154, 0.25, 0.0035], ["In", "2e", 0.7543, 0.25, 0.5039], ["Sb", "2e", 0.3013, 0.25, 0.8791]], "relaxed_in": "r²SCAN", "starting_structure": "a calculated one from the Open Quantum Materials Database"}, "values": {"filled_shells": {"Pt 5d": {"electrons_per_atom": 9.2, "centre_eV": -3.34, "lower_mark_eV": -5.1, "upper_mark_eV": -1.8}, "In 5s": {"electrons_per_atom": 1.3, "centre_eV": -5.74, "lower_mark_eV": -8.3, "upper_mark_eV": -1.4}, "In 5p": {"electrons_per_atom": 2.2, "centre_eV": -3.03, "lower_mark_eV": -6.8, "upper_mark_eV": -0.3}, "Sb 5s": {"electrons_per_atom": 1.7, "centre_eV": -10.1, "lower_mark_eV": -11.3, "upper_mark_eV": -3.3}, "Sb 5p": {"electrons_per_atom": 3.6, "centre_eV": -3.94, "lower_mark_eV": -6.2, "upper_mark_eV": -0.6}}, "states_at_the_fermi_level_per_eV_per_atom": 0.5, "mean_states_per_eV_per_atom_in_ranges_from_the_fermi_level": {"−1.5 to 0 eV": 0.49, "−0.3 to 0 eV": 0.54, "0 to 0.3 eV": 0.44, "0 to 1.5 eV": 0.38}, "shares_at_the_fermi_level_percent": {"Pt 5d": 26, "In 5p": 25, "Sb 5p": 19, "Sr 4d": 18, "In 5s": 2, "Sb 5s": 2, "the rest": 9}, "states_at_the_fermi_level_per_eV_per_atom_of_its_element": {"Sr 4d": 0.46, "Pt 5d": 0.32, "In 5s": 0.05, "In 5p": 0.62, "Sb 5s": 0.045, "Sb 5p": 0.47}}, "ground_state": {"method": "r²SCAN", "program": "our DFT code", "energy_above_hull_meV_per_atom": 35, "magnetic_order": "none"}, "notes_on_the_results": {"notes": ["Within 1.5 eV of the Fermi level the density of states, per eV and atom and averaged over about 0.1 eV, is highest (0.54) at −0.25 eV. Within 1.5 eV of the Fermi level it is lowest (0.29) at +1.20 eV."]}, "run_times": {"this_property": ["Our DFT code, r²SCAN single point with density of states, 2 runs (10 atoms, 256 k-points, 1,260-point k-mesh for the density of states): 40 to 41 s each on 16 vCPUs (AMD EPYC).", "Of these, the runs added for the analysis of the shells (methods run: r²SCAN) used 11 vCPU-minutes.", "Of these, the runs added for the analysis of the Fermi level (methods run: r²SCAN) used 11 vCPU-minutes.", "A calculation may also rest on runs that weren't added for it."]}}